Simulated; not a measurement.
{"formula": "RbMnHP3O10", "space_group": "C2", "property": "magnetic ground state among collinear orders", "method": {"name": "r²SCAN+U (U = 1.7 eV on Mn)", "program": "dft", "known_error": "On oxides and halides with a U in our tests, it told rightly whether a magnet has a net moment or is an antiferromagnet in 158 of 184, missed measured ordered moments by 0.3 μB on average, and gave an order to 10 of 11 that really have none. Its competing phases and elements may have used one too. Put on one zero, their energies agreed within 0.13 meV per atom in nine of ten, but about one magnetic run in fifty ended in another state."}, "notes": ["The moments are spins alone, and a site's is that within a sphere whose radius is about 0.4 of its atom's shortest bond.", "A label such as Mn1 counts that element's sites, in the structure's order.", "In our tests on oxides, the gap in r²SCAN with a U missed measured ones by 0.5 eV on average, and was about as often too wide as too narrow."], "caution": "Some of these results are doubtful; see the notes after them.", "values": {"magnetic_order": "ferromagnetic", "kind_of_order_is_decided_in_this_method": false, "net_moment_μB_per_formula_unit": 4.0, "magnetisation_T": 0.21, "site_moments_μB": {"Mn1": 3.36, "Mn2": 3.37, "O8": 0.04, "O9": 0.04}, "list_of_orders": [{"order": "spins opposed in none of the Mn1–Mn2 pairs at 6.12 Å, none at 6.22 Å and all at 6.44 Å", "energy_meV_per_magnetic_atom": -0.7}, {"order": "parallel spins", "energy_meV_per_magnetic_atom": 0}, {"order": "spins opposed in 1/4 of the Mn1–Mn2 pairs at 6.12 Å, 1/4 at 6.22 Å and half at 6.44 Å", "energy_meV_per_magnetic_atom": 1.1}, {"order": "spins opposed in none of the Mn1–Mn2 pairs at 6.12 Å, all at 6.22 Å and half at 6.44 Å", "energy_meV_per_magnetic_atom": 1.7}, {"order": "spins opposed in all of the Mn1–Mn2 pairs at 6.12 Å, none at 6.22 Å and half at 6.44 Å", "energy_meV_per_magnetic_atom": 3.2}]}, "structure": {"cell": {"a": 12.282, "b": 8.573, "c": 8.877, "beta": 107.04}, "sites": [["Rb", "4c", 0.2366, 0, 0.2634], ["Mn", "2a", 0, 0.3347, 0], ["Mn", "2b", 0, 0.8438, 0.5], ["H", "2a", 0, 0.7545, 0], ["H", "2b", 0, 0.2625, 0.5], ["P", "4c", 0.0303, 0.6215, 0.2291], ["P", "4c", 0.073, 0.1273, 0.7344], ["P", "4c", 0.235, 0.4368, 0.2885], ["O", "4c", 0.0071, 0.9968, 0.3459], ["O", "4c", 0.0308, 0.6808, 0.657], ["O", "4c", 0.0409, 0.492, 0.8705], ["O", "4c", 0.0495, 0.1718, 0.8862], ["O", "4c", 0.0641, 0.7478, 0.1311], ["O", "4c", 0.0751, 0.2613, 0.6228], ["O", "4c", 0.1474, 0.5488, 0.3403], ["O", "4c", 0.1703, 0.3266, 0.1647], ["O", "4c", 0.1872, 0.8713, 0.5636], ["O", "4c", 0.1998, 0.0565, 0.7935]], "relaxed_in": "r²SCAN+U (U = 1.7 eV on Mn)", "starting_structure": "a calculated one from the Materials Project"}, "ground_state": {"method": "r²SCAN+U", "program": "dft", "energy_above_hull_meV_per_atom": 0}, "notes_on_the_results": {"notes": ["By their coarse meshes of k-points, the list's energies can be several meV off.", "The magnetic order is undecided, since the lowest states are too close to rank with confidence. One of them has opposed spins and no net moment, and the values are for another.", "No state is clearly lower than this one, of those found from 11 collinear starts. The list's distances and energies, per Mn, are from rougher runs with fewer k-points, on the structure relaxed from parallel spins. With the full k-points, and relaxed only where that promised a gain, the best other state lies 0.6 meV per Mn lower. That is so slight that parallel spins are shown by convention. The gap depends on the order: in r²SCAN+U and on the same k-points, another state, with opposed spins and no net moment, has a gap that is 0.08 eV wider. In the rougher runs, an opposed order at +1.7 meV per Mn has a gap in r²SCAN+U that is 0.43 eV wider than parallel spins'. The list leaves out further states, from +2.1 up.", "The electrons with a U may settle in several states, and this is the lowest that a search found in this cell."]}}